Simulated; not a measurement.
{"formula": "Ba2CuUO6", "space_group": "I4/mmm", "property": "magnetic ground state among collinear orders", "method": {"name": "r²SCAN", "program": "dft", "known_error": "On insulators without a U in our tests, it told rightly whether a magnet has a net moment or is an antiferromagnet in 124 of 135, missed measured ordered moments by 0.4 μB on average, and gave an order to 9 of 22 that really have none. Its competing phases and elements may have used any of our builds. Put on one zero, their energies agreed within 0.13 meV per atom in nine of ten, but about one magnetic run in fifty ended in another state."}, "notes": ["The moments are spins alone, and a site's is that within a sphere whose radius is about 0.4 of its atom's shortest bond.", "A label such as O2 counts that element's sites, in the structure's order.", "The values with spin–orbit coupling rest on a further run, with no atom moved and the spins started along c. All the others leave it out.", "With spin–orbit coupling a gap in r²SCAN is usually too narrow, so it needn't be nearer the real one than the gap without."], "caution": "Some of these results are doubtful; see the notes after them.", "values": {"magnetic_order": "antiferromagnetic", "kind_of_order_is_decided_in_this_method": true, "net_moment_μB_per_formula_unit": 0.0, "site_moments_μB": {"Cu": [0.65, -0.65], "O2": [0.06, -0.06]}, "with_spin_orbit": {"sizes_of_spin_moments_μB": {"Cu": 0.64}}, "without_it_on_the_same_k_points": {"sizes_of_spin_moments_μB": {"Cu": 0.65}}, "list_of_orders": [{"order": "the ground state's order (spins opposed in all of the Cu–Cu pairs at 5.77 Å and half at 6.05 Å)", "energy_meV_per_magnetic_atom": -1.0}, {"order": "parallel spins", "energy_meV_per_magnetic_atom": 0}, {"order": "spins opposed in none of the Cu–Cu pairs at 5.77 Å and all at 6.05 Å", "energy_meV_per_magnetic_atom": 0.1}, {"order": "spins opposed in half of the Cu–Cu pairs at 5.77 Å and half at 6.05 Å", "energy_meV_per_magnetic_atom": 0.5}]}, "structure": {"cell": {"a": 5.769, "c": 8.93}, "sites": [["Ba", "4d", 0, 0.5, 0.25], ["Cu", "2a", 0, 0, 0], ["U", "2b", 0, 0, 0.5], ["O", "4e", 0, 0, 0.2733], ["O", "8h", 0.2421, 0.2421, 0]], "relaxed_in": "r²SCAN", "starting_structure": "a calculated one from the Materials Project"}, "ground_state": {"method": "r²SCAN", "program": "dft", "energy_above_hull_meV_per_atom": 21}, "notes_on_the_results": {"notes": ["By their coarse meshes of k-points, the list's energies can be several meV off.", "Spins are opposed in all of the Cu–Cu pairs at 5.77 Å and in half at 6.05 Å. The spins form alternating (110) layers, 4.1 Å apart.", "This is the lowest state found from five collinear starts. The list's distances and energies, per Cu, are from rougher runs with fewer k-points, on the structure relaxed from parallel spins. With the full k-points, and relaxed only where that promised a gain, this state lies 1.1 meV per Cu below parallel spins. Relaxing this order promised next to no gain, so its structure is the one to which the parallel start relaxed. The list leaves out the state without moments, which lies at +365.", "Without a U, the gap in r²SCAN of a compound with moments on an open d shell can be several times too narrow."]}}